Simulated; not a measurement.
{"formula": "Ni5Pt6", "space_group": "P1", "property": "orbital make-up of the electronic states", "method": {"name": "r²SCAN, with Löwdin's projections of the states", "program": "our DFT code", "known_error": "In our tests on 61 crystals, our DFT code and VASP agreed within 0.05 eV on a centre and 1 point on a share nine times in ten, but another choice of orbitals often changes a share by 10 to 60% of itself, and typically moves a centre by 0.1 eV, or by 0.3 for an early metal's d and 0.7 for a metal's p."}, "notes": ["Our DFT code projects the states on free atoms' orbitals, made orthogonal by Löwdin's method, and our own script averages over energy, so counts and shares are approximate.", "A shell's centre is the mean energy of the middle 80% of its filled states, over all its element's atoms, and its marks are the means around their 10% and 90% points. Its count includes its share of the bonds, so a formally empty shell has one too.", "Energies are from the Fermi level, and states are counted down to −12 eV. A shell may have gaps between its marks, so its centre is a mean and needn't be a level. Weight in a distant band can pull a mark far out, and the centre too.", "Densities of states are of both spins, and are converged to about 5%, except beside narrow peaks and in dips. Those at the Fermi level are averaged over about 0.1 eV, so beside a steep edge they take in its tail.", "The rest of the states lies in shells that aren't named, such as most elements' outer s, or in no orbital, as between the atoms. Most metals' empty p shells aren't projected on, so their neighbours' counts and shares take in part of that weight.", "These states are calculated without spin–orbit coupling, which would split Pt 5d.", "The remaining notes are on the crystal's structure and ground state.", "r²SCAN can give a metal moments that are too large, or that the real one lacks, and can choose the wrong order."], "values": {"filled_shells": {"Ni 3d": {"electrons_per_atom": 8.7, "centre_eV": -2.19, "lower_mark_eV": -4.3, "upper_mark_eV": -0.7}, "Pt 5d": {"electrons_per_atom": 9.0, "centre_eV": -3.7, "lower_mark_eV": -6.2, "upper_mark_eV": -0.9}}, "states_at_the_fermi_level_per_eV_per_atom": 0.79, "mean_states_per_eV_per_atom_in_ranges_from_the_fermi_level": {"−1.5 to 0 eV": 1.48, "−0.3 to 0 eV": 0.9, "0 to 0.3 eV": 0.85, "0 to 1.5 eV": 0.63}, "shares_at_the_fermi_level_percent": {"Ni 3d": 51, "Pt 5d": 39, "the rest": 10}, "states_at_the_fermi_level_per_eV_per_atom_of_its_element": {"Ni 3d": 0.88, "Pt 5d": 0.56}}, "structure": {"cell": {"a": 4.587, "b": 5.988, "c": 6.02, "alpha": 107.52, "beta": 104.83, "gamma": 97.57}, "sites": [["Ni", "1a", 0, 0, 0], ["Ni", "1a", 0.0936, 0.8238, 0.3613], ["Ni", "1a", 0.3593, 0.2673, 0.4498], ["Ni", "1a", 0.7317, 0.5494, 0.9075], ["Ni", "1a", 0.9136, 0.1846, 0.6322], ["Pt", "1a", 0.1878, 0.6267, 0.7243], ["Pt", "1a", 0.2649, 0.4516, 0.0836], ["Pt", "1a", 0.4604, 0.099, 0.8083], ["Pt", "1a", 0.5435, 0.9146, 0.1849], ["Pt", "1a", 0.6535, 0.74, 0.5504], ["Pt", "1a", 0.8241, 0.3625, 0.2752]], "relaxed_in": "r²SCAN", "starting_structure": "a calculated one from the Alexandria database"}, "ground_state": {"method": "r²SCAN", "program": "our DFT code", "energy_above_hull_meV_per_atom": 48, "magnetic_order": "ferromagnetic"}, "notes_on_the_results": {"notes": ["Within 1.5 eV of the Fermi level the density of states, per eV and atom and averaged over about 0.1 eV, is highest (2.05) at the lower end of that range. Within 1.5 eV of the Fermi level it is lowest (0.30) at the upper end of that range."]}, "run_times": {"this_property": ["Our DFT code, r²SCAN single point with density of states (11 atoms, 392 k-points, 2,160-point k-mesh for the density of states, spin-polarised): 18 min on 16 vCPUs (AMD EPYC)."]}}